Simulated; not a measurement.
{"formula": "ThPd2Ge2", "space_group": "I4/mmm", "property": "relaxed structure and formation energy", "method": {"name": "r²SCAN", "program": "our DFT code", "known_error": "On alloys and other crystals with few anions or none in our tests, it missed measured formation enthalpies by 0.05 eV per atom and volumes by 1.5% on average."}, "notes": ["A learned potential took the relaxation's first steps, and DFT finished it. No distortion of lower symmetry was looked for, except any that an order of spins or orbitals brings, so the crystal may be unstable against one.", "The values with spin–orbit coupling rest on a further run, with no atom moved. All the others leave it out. In our tests on ThN and ThTe, the coupling raised the formation energy by 0.01 eV per atom in our DFT code, but by 0.06 and 0.03 in VASP.", "The hull is built from a list of measured and predicted phases of these elements, in the same method. Most of those were relaxed by a learned potential and then loosely by DFT, which in a few left the potential's cell as it was.", "In our tests the cohesive energies of 22 transition metals missed by 0.4 eV per atom on average, and a compound carries its elements' errors in proportion.", "In our tests the cohesive energies of Th to Cm missed by up to 1 eV per atom.", "The states at the Fermi level are averaged over about 0.1 eV.", "Thorium has no stable isotope, so this crystal is radioactive."], "caution": "Some of these results are doubtful; see the notes after them.", "structure": {"cell": {"a": 4.316, "c": 10.164}, "sites": [["Th", "2a", 0, 0, 0], ["Pd", "4d", 0, 0.5, 0.25], ["Ge", "4e", 0, 0, 0.3789]], "relaxed_in": "r²SCAN", "before_relaxation": {"source": "a calculated one from the Materials Project", "space_group": "I4/mmm", "cell": {"a": 4.317, "c": 10.171}, "sites": [["Th", "2a", 0, 0, 0], ["Pd", "4d", 0, 0.5, 0.25], ["Ge", "4e", 0, 0, 0.3787]]}}, "values": {"formation_energy_eV_per_atom": -0.838, "energy_above_hull_meV_per_atom": 0, "cohesive_energy_eV_per_atom": 5.22, "band_gap_eV": 0.0, "states_at_fermi_level_per_eV_per_atom": 0.42, "unenhanced_sommerfeld_coefficient_mJ_per_K2_per_mol_of_atoms": 0.99, "density_g_per_cm3": 10.35, "volume_Å3_per_atom": 18.93, "magnetic_order": "none", "formation_energy_with_spin_orbit_eV_per_atom": -0.836, "band_gap_with_spin_orbit_eV": 0.0, "states_at_fermi_level_with_spin_orbit_per_eV_per_atom": 0.42, "dimensions_of_bonding": 3, "is_polar": false, "nearest_neighbours_Å": {"Ge–Ge": 2.46, "Pd–Ge": 2.52, "Th–Ge": 3.29}, "neighbours": {"Th": "8 Ge at 3.29 Å and 8 Pd at 3.33 Å [2 more Ge at 3.85 Å]", "Pd": "4 Ge at 2.52 Å, 4 Pd at 3.05 Å and 4 Th at 3.33 Å", "Ge": "1 Ge at 2.46 Å, 4 Pd at 2.52 Å and 4 Th at 3.29 Å [1 more Th at 3.85 Å]"}, "lowest_mixture_of_other_formulas": [{"formula": "ThPd3Ge2", "space_group": "C2/m", "share_of_atoms": 0.6, "formation_energy_eV_per_atom": -0.799, "structure_is_from": "Alexandria"}, {"formula": "ThPdGe2", "space_group": "Cmcm", "share_of_atoms": 0.4, "formation_energy_eV_per_atom": -0.774, "structure_is_by_analogy": true}], "energy_above_that_mixture_meV_per_atom": -49}, "notes_on_the_results": {"notes": ["The formation energy is relative to fcc Th, fcc Pd (ferromagnetic in r²SCAN, unlike the real metal; the moments lower it by about 10 meV per atom) and diamond Ge.", "Learned potentials relaxed some other structures of this formula and put them higher, and DFT didn't calculate them, so one may still be lower. The nearest is in space group P4/nmm, and is estimated to lie about 15 meV per atom higher.", "The relaxed crystal is itself among the listed phases, one from the Materials Project, and the Materials Project or the COD lists a sample in its space group.", "No lower state came from starting with parallel or opposed spins."]}, "run_times": {"relaxation_and_ground_state": ["Our DFT code, r²SCAN single point, 11 runs: from 3 s (5 atoms, 392 k-points, light settings) to 97 s (10 atoms, 216 k-points, spin-polarised, light settings) on 4 vCPUs, summing to 3.2 min.", "Our DFT code, r²SCAN single point (10 atoms, 256 k-points, spin-polarised, light settings): 20 s on 16 vCPUs (Intel Xeon).", "Our DFT code, r²SCAN relaxation (5 atoms, 400 k-points, 6 steps): 40 s on 4 vCPUs (Intel Xeon).", "Our DFT code, r²SCAN single point with band energies (5 atoms, 512 k-points, bands at 199 k-points): 23 s on 4 vCPUs (Intel Xeon).", "Our DFT code, r²SCAN single point with density of states (5 atoms, 243 k-points, 1,944-point k-mesh for the density of states): 15 s on 4 vCPUs (Intel Xeon).", "Our DFT code, r²SCAN+SOC single point with density of states (5 atoms, 243 k-points, 1,944-point k-mesh for the density of states): 40 s on 16 vCPUs (AMD EPYC).", "Together these used 34 vCPU-minutes."]}}